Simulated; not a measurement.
{"material": "amorphous SiO₂/largely crystalline HfO₂ with an oxide layer of 75% Li and 25% Pb", "family": "dipole layers between amorphous silica and largely crystalline hafnia", "design": {"dopant": "Li", "codopant": "Pb", "share": 25}, "added_cations_1e14_per_cm2": {"Li": 5.44, "Pb": 1.81}, "method": "Learned potentials made this structure. NEP89 quenched the two films, and PET-MAD relaxed them, and then, with every mass set to 25 u, melted the middle of the stack at 5000 K, held it at 3200 K for 4.5 ps, cooled it to 1400 K in 9 ps and then to 100 K, and relaxed it. r²SCAN at 500 eV (PAW, Γ point, dipole correction) then relaxed it for up to 12 steps, towards 0.12 eV/Å. Atoms tagged 0 stayed where the potentials put them, and those tagged 2 moved as one body. The undoped stacks' and crystalline oxides' values were calculated beforehand in the DFT code, with the same PAW files. A threshold shift is the vacuum step of a blank, which is the same stack with a layer of HfO₂, less this stack's.", "check_against_measurements": "This method missed its check: for six elements, differences between mean shifts were 0.32 V off, where 0.25 was allowed and predicting no change gives 0.44. That supports a large change's direction, and not its size. The other quantities are unchecked. No measured shift was compared for Li. No measured shift was compared for Pb.", "limits": "There is no silicon channel, gate metal or fixed charge, and the layer was put at the interface by hand. The potentials have no explicit long-range electrostatics. PET-MAD's energies favour large dipoles more than r²SCAN's do, so it probably exaggerates differences between layers. The slab's free faces can set its gap. The melt's height is fixed by an assumed volume for each oxide, which the added thickness mostly repeats.", "note": "This is one small glass. Its step scatters from glass to glass by 0.6 to 1.2 V, depending on the layer, so only the mean of many is a prediction. A state's shares are as the DFT code divides it among the atoms, and another division would give other shares.", "zero_of_the_shifts": "The blank only adds HfO₂ to HfO₂, which should shift nothing, yet its vacuum step lies 0.26 ± 0.05 V from that of the stack with no layer, for an unknown cause. So the zero of these shifts is unsure by about that much, and those from the blank were mostly more negative than the measured ones.", "threshold_shift_of_all_cells_V": {"mean": -0.996, "standard_error": 0.079, "cells": 126, "mean_from_the_stack_with_no_layer": -0.726}, "r2SCAN": {"vacuum_step_hafnia_less_silica_eV": -0.454, "slab_gap_eV": 4.071, "highest_filled_state_shares": {"Si": 0.0, "O": 0.74, "Hf": 0.03, "Li": 0.0, "Pb": 0.22}, "lowest_empty_state_shares": {"Si": 0.11, "O": 0.57, "Hf": 0.08, "Li": 0.02, "Pb": 0.22}, "threshold_shift_V": -1.478, "largest_force_left_eV_per_angstrom": 0.097, "dopants": {"Li": {"effective_coordination_number": 3.38, "oxygen_bond_angstrom": 1.974, "share_of_its_oxygens_on_Si": 0.19, "share_of_its_oxygens_on_Hf": 0.9}, "Pb": {"effective_coordination_number": 4.02, "oxygen_bond_angstrom": 2.388, "share_of_its_oxygens_on_Si": 0.22, "share_of_its_oxygens_on_Hf": 0.89}}, "Si_O_Si_bridges": 46, "oxygens_on_one_Si": 4, "O_O_bonds": 0}, "structure_from_the_learned_potentials": {"cell_angstrom": [10.5, 10.5, 28.0], "elements": "Si O O O O Si Si O O O Si O Si O O Si Si O Si Si O O O O O O O Si O O Si O O O O O O O Si O Si Si O O Si O Si O O O O Si O O O O Si O O O Si O O Si O O Si O O Si Si Si O Hf Hf O O O O O O O O Hf O Hf O O O O O Hf O Hf O Hf O O O O O Hf Hf O O Hf Hf O O O O O Hf Hf O O O O Hf Hf O O O O Hf Hf O O O O Hf Hf O O Hf Hf O Hf Hf O O O Hf O Li O Li O O Li Li Pb O Pb Li Li O", "tags": "0000010110110111001010101011001011000011011001010110110111100001101001002212221211111122212121211221211122121112221111221221121112222221122122111111111111111", "positions_angstrom": [[2.89, 8.423, 5.772], [7.888, 6.806, 6.12], [8.286, 2.009, 7.098], [9.665, 8.575, 5.624], [4.387, 8.602, 5.196], [9.702, 1.565, 14.32], [6.776, 9.222, 8.653], [3.2, 5.783, 9.708], [0.042, 4.491, 12.541], [8.072, 8.752, 7.789], [9.177, 10.079, 12.101], [0.164, 5.644, 10.218], [1.938, 3.24, 6.839], [7.222, 0.006, 9.499], [7.86, 6.386, 13.433], [9.074, 5.468, 9.916], [1.843, 8.073, 8.313], [3.144, 2.26, 6.359], [7.994, 7.26, 12.125], [1.388, 6.0, 6.314], [6.138, 2.04, 10.58], [4.971, 0.527, 5.606], [1.293, 7.355, 15.292], [1.742, 9.541, 5.414], [8.624, 4.118, 10.768], [8.966, 5.626, 8.308], [8.245, 6.648, 10.661], [9.532, 3.32, 11.887], [0.643, 9.047, 7.772], [0.4, 2.81, 6.534], [0.41, 1.006, 10.12], [2.182, 4.626, 6.076], [4.105, 7.704, 11.438], [8.984, 2.639, 13.249], [7.006, 9.18, 5.361], [5.868, 2.868, 6.051], [1.496, 6.551, 7.845], [10.315, 5.756, 6.016], [2.851, 6.993, 10.733], [6.106, 8.166, 9.698], [8.16, 8.385, 6.195], [6.59, 0.539, 10.887], [7.694, 0.324, 12.048], [10.125, 0.452, 6.144], [8.85, 5.644, 6.685], [1.934, 0.761, 10.368], [0.329, 9.528, 6.234], [2.086, 8.142, 9.893], [4.987, 1.571, 8.11], [10.368, 2.249, 11.07], [1.938, 6.396, 11.955], [9.874, 1.693, 7.116], [9.979, 10.273, 10.741], [5.262, 10.118, 11.245], [2.157, 7.042, 5.336], [6.526, 8.035, 12.259], [5.457, 8.492, 11.14], [2.052, 3.936, 11.014], [9.042, 8.487, 12.378], [5.635, 9.435, 7.526], [4.702, 1.822, 6.518], [6.578, 3.609, 8.412], [3.113, 8.473, 7.389], [1.058, 5.126, 11.464], [9.853, 0.138, 13.477], [1.97, 3.516, 8.424], [2.86, 4.168, 9.627], [10.328, 1.296, 8.6], [8.047, 4.34, 6.22], [5.523, 2.661, 9.203], [7.188, 3.207, 6.942], [5.518, 9.542, 5.913], [3.507, 2.156, 20.976], [0.006, 0.685, 22.369], [1.84, 7.953, 17.097], [7.003, 2.155, 20.981], [5.252, 4.643, 22.746], [5.258, 7.084, 22.797], [5.445, 0.627, 18.158], [5.259, 9.892, 22.742], [10.467, 9.122, 16.994], [3.219, 6.52, 17.416], [5.242, 8.688, 19.17], [5.031, 7.514, 17.503], [3.66, 3.813, 16.963], [10.39, 4.832, 18.669], [0.004, 4.683, 20.789], [0.001, 7.407, 20.984], [0.012, 9.934, 20.785], [0.354, 1.442, 17.766], [1.759, 9.89, 22.74], [5.026, 2.366, 17.234], [3.504, 4.684, 20.79], [4.186, 0.033, 15.279], [0.005, 2.158, 20.983], [6.904, 4.569, 18.715], [1.682, 9.049, 18.98], [3.505, 7.404, 20.986], [8.753, 4.643, 22.744], [8.851, 8.77, 19.15], [7.009, 7.403, 20.978], [1.726, 2.822, 16.809], [8.979, 7.648, 17.457], [3.131, 1.318, 16.665], [1.759, 1.831, 22.792], [3.508, 0.685, 22.367], [6.93, 7.823, 14.756], [8.751, 7.087, 22.804], [8.444, 5.852, 18.155], [8.597, 1.384, 15.488], [8.802, 3.462, 19.157], [3.511, 9.929, 20.785], [7.005, 5.937, 22.373], [8.753, 3.273, 21.271], [5.319, 3.322, 19.148], [7.012, 3.212, 17.152], [1.69, 4.229, 15.329], [0.629, 1.917, 14.922], [7.004, 0.687, 22.372], [8.754, 8.523, 21.269], [3.634, 8.983, 16.638], [1.752, 4.639, 22.745], [8.759, 9.896, 22.737], [8.773, 7.805, 15.474], [8.863, 2.278, 17.322], [1.754, 8.52, 21.268], [8.485, 0.663, 18.435], [10.149, 3.821, 16.917], [5.569, 5.954, 18.535], [5.253, 1.836, 22.799], [5.254, 3.275, 21.271], [5.258, 8.521, 21.27], [1.749, 7.082, 22.798], [7.006, 9.933, 20.788], [0.0, 5.935, 22.374], [6.872, 9.932, 18.707], [1.572, 3.729, 18.781], [1.756, 3.273, 21.269], [3.502, 5.935, 22.376], [5.955, 9.55, 14.703], [8.753, 1.836, 22.798], [7.006, 4.681, 20.79], [10.492, 10.214, 18.674], [6.999, 8.513, 17.237], [6.914, 0.767, 14.774], [4.299, 3.516, 9.736], [10.389, 8.742, 14.962], [5.726, 6.721, 15.749], [3.216, 0.288, 13.66], [3.699, 4.842, 18.747], [2.022, 1.636, 13.764], [3.525, 5.396, 15.288], [0.347, 6.622, 17.865], [10.391, 5.489, 14.995], [3.732, 10.062, 18.874], [3.128, 0.219, 11.679], [5.425, 1.619, 15.417]]}, "structure_after_r2SCAN": {"cell_angstrom": [10.5, 10.5, 28.0], "elements": "Si O O O O Si Si O O O Si O Si O O Si Si O Si Si O O O O O O O Si O O Si O O O O O O O Si O Si Si O O Si O Si O O O O Si O O O O Si O O O Si O O Si O O Si O O Si Si Si O Hf Hf O O O O O O O O Hf O Hf O O O O O Hf O Hf O Hf O O O O O Hf Hf O O Hf Hf O O O O O Hf Hf O O O O Hf Hf O O O O Hf Hf O O O O Hf Hf O O Hf Hf O Hf Hf O O O Hf O Li O Li O O Li Li Pb O Pb Li Li O", "tags": "0000010110110111001010101011001011000011011001010110110111100001101001002212221211111122212121211221211122121112221111221221121112222221122122111111111111111", "positions_angstrom": [[2.89, 8.423, 5.772], [7.888, 6.806, 6.12], [8.286, 2.009, 7.098], [9.665, 8.575, 5.624], [4.387, 8.602, 5.196], [9.557, 1.633, 14.246], [6.776, 9.222, 8.653], [3.179, 5.789, 9.715], [-0.027, 4.492, 12.499], [8.072, 8.752, 7.789], [9.147, 10.086, 12.079], [0.145, 5.655, 10.211], [1.938, 3.24, 6.839], [7.196, 0.028, 9.472], [7.748, 6.416, 13.427], [9.056, 5.489, 9.911], [1.843, 8.073, 8.313], [3.144, 2.26, 6.359], [7.954, 7.273, 12.127], [1.388, 6.0, 6.314], [6.119, 2.06, 10.58], [4.971, 0.527, 5.606], [1.124, 7.601, 15.117], [1.742, 9.541, 5.414], [8.588, 4.117, 10.693], [8.966, 5.626, 8.308], [8.215, 6.654, 10.662], [9.48, 3.33, 11.821], [0.643, 9.047, 7.772], [0.4, 2.81, 6.534], [0.412, 1.022, 10.112], [2.182, 4.626, 6.076], [4.09, 7.704, 11.425], [8.839, 2.64, 13.122], [7.006, 9.18, 5.361], [5.868, 2.868, 6.051], [1.496, 6.551, 7.845], [10.315, 5.756, 6.016], [2.822, 6.995, 10.742], [6.095, 8.168, 9.688], [8.16, 8.385, 6.195], [6.556, 0.551, 10.86], [7.662, 0.31, 12.002], [10.125, 0.452, 6.144], [8.85, 5.644, 6.685], [1.942, 0.799, 10.304], [0.329, 9.528, 6.234], [2.066, 8.144, 9.893], [4.987, 1.571, 8.11], [10.368, 2.278, 11.037], [1.904, 6.394, 11.952], [9.874, 1.693, 7.116], [9.989, 10.294, 10.746], [5.217, 10.14, 11.192], [2.157, 7.042, 5.336], [6.501, 8.101, 12.239], [5.424, 8.518, 11.116], [2.039, 3.941, 11.021], [9.019, 8.493, 12.333], [5.635, 9.435, 7.526], [4.702, 1.822, 6.518], [6.578, 3.609, 8.412], [3.113, 8.473, 7.389], [1.026, 5.121, 11.459], [9.772, 0.172, 13.466], [1.97, 3.516, 8.424], [2.844, 4.173, 9.635], [10.328, 1.296, 8.6], [8.047, 4.34, 6.22], [5.513, 2.672, 9.198], [7.188, 3.207, 6.942], [5.518, 9.542, 5.913], [3.281, 2.419, 20.785], [-0.22, 0.949, 22.178], [1.636, 8.183, 16.934], [6.776, 2.419, 20.79], [5.026, 4.906, 22.555], [5.032, 7.348, 22.606], [5.267, 0.843, 17.904], [5.032, 10.156, 22.551], [10.266, 9.362, 16.819], [2.999, 6.739, 17.248], [5.036, 8.928, 18.977], [4.811, 7.722, 17.341], [3.47, 4.042, 16.758], [10.171, 5.064, 18.486], [-0.222, 4.947, 20.598], [-0.225, 7.67, 20.793], [-0.214, 10.198, 20.594], [0.151, 1.683, 17.614], [1.533, 10.153, 22.549], [4.848, 2.609, 17.027], [3.278, 4.948, 20.6], [4.012, 0.24, 15.152], [-0.221, 2.422, 20.792], [6.69, 4.807, 18.528], [1.465, 9.287, 18.802], [3.279, 7.668, 20.796], [8.527, 4.906, 22.554], [8.625, 9.005, 18.958], [6.783, 7.666, 20.787], [1.535, 3.051, 16.641], [8.788, 7.875, 17.288], [2.937, 1.541, 16.489], [1.533, 2.095, 22.602], [3.282, 0.949, 22.176], [6.74, 8.014, 14.656], [8.525, 7.351, 22.613], [8.237, 6.082, 17.973], [8.423, 1.491, 15.381], [8.582, 3.698, 18.97], [3.285, 10.193, 20.595], [6.779, 6.2, 22.182], [8.527, 3.536, 21.08], [5.117, 3.546, 18.945], [6.824, 3.456, 16.95], [1.48, 4.432, 15.144], [0.473, 2.06, 14.809], [6.778, 0.951, 22.181], [8.528, 8.786, 21.078], [3.434, 9.205, 16.5], [1.526, 4.903, 22.554], [8.533, 10.159, 22.546], [8.608, 8.023, 15.312], [8.651, 2.507, 17.169], [1.528, 8.784, 21.078], [8.274, 0.904, 18.285], [9.94, 4.039, 16.735], [5.346, 6.183, 18.386], [5.027, 2.1, 22.608], [5.028, 3.538, 21.08], [5.032, 8.784, 21.079], [1.523, 7.345, 22.608], [6.779, 10.196, 20.597], [-0.226, 6.199, 22.184], [6.663, 10.148, 18.507], [1.366, 3.989, 18.591], [1.53, 3.537, 21.078], [3.276, 6.198, 22.185], [5.763, 9.73, 14.54], [8.527, 2.099, 22.607], [6.78, 4.944, 20.599], [10.274, 10.455, 18.496], [6.796, 8.718, 17.022], [6.725, 0.946, 14.628], [4.295, 3.545, 9.707], [10.23, 8.967, 14.827], [5.509, 6.904, 15.59], [3.028, 0.436, 13.538], [3.484, 5.069, 18.556], [1.859, 1.798, 13.635], [3.296, 5.646, 15.089], [0.137, 6.839, 17.66], [10.18, 5.73, 14.869], [3.505, 10.282, 18.665], [3.067, 0.285, 11.654], [5.248, 1.827, 15.22]]}, "run_times": ["melt and quench of 2 cells with the learned potential PET-MAD, 64 runs (157 atoms): 3,296 to 5,521 s each on 4 vCPUs (AMD EPYC, Intel Xeon).", "r²SCAN relaxation, 126 runs (157 atoms): 100 to 691 s each on 16 vCPUs (AMD EPYC, Intel Xeon).", "HSE06 single point, 4 runs (157 atoms): 333 to 671 s each on 16 vCPUs (AMD EPYC, Intel Xeon)."]}